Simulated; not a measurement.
{"formula": "MgCr2Ge4O12", "space_group": "C2", "property": "magnetic ordering temperature, exchange couplings and magnons", "method": {"name": "r²SCAN+U (U = 1 eV on Cr) fit to collinear orders' energies, with a classical Monte Carlo", "program": "The DFT code and UppASD 6.0.2", "known_error": "On oxides and fluorides with a U it was mostly too low, and came within a quarter of the measured ordering temperature for 7 of 9 in our first test but only 1 of 11 in a second, where it gave 0.1 to 2 times the measured one, and it was far too high for a ferromagnetic iodide."}, "notes": ["These values belong to the calculated collinear order, which may well not be the real one, and another order would have others.", "The couplings are from the energies of collinear orders, with the relaxed crystal held. 15 runs were made, in cells of up to 38 atoms. The k-meshes have 24 to 45 points.", "The Curie–Weiss temperature is much rougher than an ordering temperature, and can have the wrong sign where couplings compete.", "A coupling's neighbours are the number of such pairs that an atom of its first site has, on average.", "With the same couplings, quantum spins S would have mean-field and Curie–Weiss temperatures (S + 1)/S times as large as these classical ones.", "With a U the couplings and magnons may still be too strong. Classical spins order too low, which can hide that in the temperature.", "An element's sites are numbered as they come in the structure.", "The remaining notes are on the crystal's structure and ground state.", "In our tests on oxides, the gap in r²SCAN with a U missed measured ones by 0.5 eV on average, and was about as often too wide as too narrow.", "r²SCAN+U can choose the wrong magnetic order, or give one to a crystal that really has none."], "caution": "The crystal's structure or ground state is in some doubt; see the notes after the results.", "structure": {"cell": {"a": 10.26, "b": 8.688, "c": 5.431, "beta": 112.46}, "sites": [["Mg", "2a", 0, -0.0005, 0], ["Cr", "2a", 0, 0.6341, 0], ["Cr", "2b", 0, 0.8098, 0.5], ["Ge", "4c", 0.2046, 0.3208, 0.985], ["Ge", "4c", 0.2143, 0.1266, 0.5056], ["O", "4c", 0.1028, 0.6445, 0.3939], ["O", "4c", 0.1076, 0.8158, 0.8995], ["O", "4c", 0.1187, 0.9572, 0.4131], ["O", "4c", 0.139, 0.2563, 0.6584], ["O", "4c", 0.1444, 0.1851, 0.1588], ["O", "4c", 0.1578, 0.5057, 0.0254]], "relaxed_in": "r²SCAN+U (U = 1 eV on Cr)", "starting_structure": "a calculated one from the Materials Project"}, "values": {"curie_temperature_K": 9.2, "mean_field_temperature_K": 15, "curie_weiss_temperature_K": 15, "model_keeps_the_order": true, "magnon_bandwidth_meV": 4.8, "spin_wave_stiffness_meV_Å2": 7.3, "exchange_stiffness_pJ_per_m": 0.08, "mean_spins_with_what_they_induce_μB": {"Cr1": 3.0, "Cr2": 3.0}, "chief_couplings": [{"pair": "Cr1–Cr2", "distance_Å": 3.12, "neighbours": 2, "J_meV": 1.43}, {"pair": "Cr1–Cr2", "distance_Å": 5.57, "neighbours": 2, "J_meV": 0.4}, {"pair": "Cr1–Cr2", "distance_Å": 7.23, "neighbours": 2, "J_meV": -0.02}, {"pair": "Cr1–Cr1", "distance_Å": 5.43, "neighbours": 2, "J_meV": 0.02}, {"pair": "Cr1–Cr1", "distance_Å": 6.72, "neighbours": 4, "J_meV": 0.04}, {"pair": "Cr2–Cr2", "distance_Å": 5.43, "neighbours": 2, "J_meV": -0.02}, {"pair": "Cr2–Cr2", "distance_Å": 6.72, "neighbours": 4, "J_meV": 0.15}]}, "ground_state": {"method": "r²SCAN+U", "program": "dft", "energy_above_hull_meV_per_atom": 59, "magnetic_order": "ferromagnetic", "kind_of_order_is_decided_in_this_method": false}, "notes_on_the_results": {"notes": ["They are fitted to E = −Σ J e·e over pairs of unit vectors, so a positive J favours parallel spins. There are 7 couplings, out to 7.2 Å, which take in those of longer bonds. The fit misses the energies by 0.00 meV per spin, where those energies span 3.6 meV per spin.", "All of one atom's couplings add up to: Cr1 +3.83, Cr2 +4.17 meV.", "In the model this order is stable against every small turn, so no spiral, canting or other order lies lower.", "The magnons are from linear spin-wave theory without anisotropy. Their stiffness is the geometric mean of three principal values that run from 6.1 to 8.5 meV Å².", "The remaining notes are on the crystal's structure and ground state.", "The magnetic order is undecided, since the lowest states are too close to rank with confidence.", "The gap depends on the order: in r²SCAN+U and on the same k-points, another state, with opposed spins and no net moment, has a gap that is 0.12 eV wider."]}, "run_times": {"this_property": ["r²SCAN+U single point, 2 runs (19 atoms, 45 k-points, spin-polarised): 25 to 26 s each on 4 vCPUs (AMD EPYC).", "r²SCAN+U single point, 13 runs (38 atoms, spin-polarised): from 16 s (24 k-points) to 40 s (30 k-points) on 16 vCPUs (AMD EPYC), summing to 5.5 min.", "UppASD, classical Heisenberg Monte Carlo temperature scan with the model's ground state and spin waves (2 spins and 12 couplings per cell, supercells of some thousands of spins): 29 s on 16 vCPUs (AMD EPYC).", "Together these used 99 vCPU-minutes."]}}